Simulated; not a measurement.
{"formula": "MgGeF6", "space_group": "Fm-3m", "property": "lattice thermal conductivity", "of": {"temperature_K": 300}, "method": {"name": "harmonic phonons by finite displacements in r²SCAN", "program": "Our DFT code for the forces and phonopy 4.13 for the interpolation, with our own scripts for the force constants and sums", "known_error": "In our tests of r²SCAN, 11 of 136 crystals with a measured structure had an imaginary mode, and in 7 crystals whose lowest mode was at 20i to 73i cm⁻¹, VASP's lay within 9 cm⁻¹ of it."}, "notes": ["The remaining notes are on the crystal's structure and ground state.", "The gap of a halide in r²SCAN is typically 25 to 35% too narrow, by our tests."], "caution": "Some of these results are doubtful; see the notes after them.", "values": {"conductivity_W_per_m_K": null}, "structure": {"cell": {"a": 7.533}, "sites": [["Mg", "4a", 0, 0, 0], ["Ge", "4b", 0.5, 0.5, 0.5], ["F", "24e", 0.262, 0, 0]], "relaxed_in": "r²SCAN", "starting_structure": "a calculated one from the Open Quantum Materials Database"}, "ground_state": {"method": "r²SCAN", "program": "our DFT code", "energy_above_hull_meV_per_atom": 14, "magnetic_order": "none"}, "notes_on_the_results": {"notes": ["No conductivity was calculated, since the Boltzmann equation needs every phonon to be real.", "There are imaginary modes at 3 of the 8 wavevectors that were calculated. The lowest calculated mode is 60i cm⁻¹ at Γ. It has 100% of its kinetic energy on F. F moves furthest. So the crystal would distort at 0 K, unless zero-point motion prevents it. Heat can make such a structure stable, which harmonic phonons can't show.", "The remaining notes are on the crystal's structure and ground state.", "The crystal lies 14 meV per atom above another structure of this formula, one built by analogy with a form of MgSnF₆, in space group R-3."]}, "run_times": {"this_property": ["Our DFT code, r²SCAN single point, 5 runs (8 atoms, 256 k-points): 5 to 28 s each on 4 vCPUs (Intel Xeon), summing to 80 s.", "Our DFT code, r²SCAN single point, 27 runs: from 9 s (16 atoms, 128 k-points) to 35 s (32 atoms, 64 k-points) on 16 vCPUs, summing to 8.6 min.", "Our DFT code, r²SCAN DFPT permittivity and Born charges with their ground state (8 atoms, 5×5×5 k-mesh, further k-points of its own for the field's response): 8 s on 4 vCPUs (Intel Xeon).", "phonopy, phonon spectrum and thermal properties from given force constants (8 atoms): 3 s on 4 vCPUs (AMD EPYC).", "phonopy, phonon density of states from given force constants (8 atoms): 4 s on 4 vCPUs (AMD EPYC).", "Together these used 2.4 vCPU-hours."]}}